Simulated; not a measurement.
{"formula": "PdS2", "space_group": "Pbca", "property": "Raman spectrum", "method": {"name": "harmonic modes at Γ, from force constants by displacements in r²SCAN+rVV10, and Raman tensors by perturbation theory in r²SCAN, with Placzek's formula for a powder's areas at 532 nm and 300 K, off resonance", "program": "The DFT code, with our own scripts for the modes, their symmetries and their areas", "known_error": "In our tests on 40 insulators, half of 110 measured Raman lines were met within 1.4%, and nine in ten within 7%."}, "notes": ["Strongest means of largest area. Widths aren't calculated, and a narrow line may stand taller.", "The k-points can move a metal's low modes far: in our tests a denser mesh raised one by half in one metal, and made a large imaginary one real in another."], "caution": "Some of these results are doubtful; see the notes after them.", "structure": {"cell": {"a": 5.479, "b": 5.562, "c": 7.511}, "sites": [["Pd", "4a", 0, 0, 0], ["S", "8c", 0.1049, 0.1104, 0.4175]], "relaxed_in": "r²SCAN+rVV10", "starting_structure": "a measured one from the Crystallography Open Database"}, "values": {"lines_allowed_by_symmetry": 12, "strongest_line_cm-1": null, "strongest_line_percent_of_area": null, "strongest_line_efficiency_1e-9_per_cm_per_sr": null, "total_efficiency_1e-9_per_cm_per_sr": null, "lines": [{"frequency_cm-1": 242, "symmetry": "Ag", "area_percent_of_strongest": null, "kinetic_energy_and_motion": "S 100%"}, {"frequency_cm-1": 244, "symmetry": "B2g", "area_percent_of_strongest": null, "kinetic_energy_and_motion": "S 100%"}, {"frequency_cm-1": 244, "symmetry": "B1g", "area_percent_of_strongest": null, "kinetic_energy_and_motion": "S 100%"}, {"frequency_cm-1": 250, "symmetry": "B3g", "area_percent_of_strongest": null, "kinetic_energy_and_motion": "S 100%"}, {"frequency_cm-1": 351, "symmetry": "B3g", "area_percent_of_strongest": null, "kinetic_energy_and_motion": "S 100%"}, {"frequency_cm-1": 351, "symmetry": "Ag", "area_percent_of_strongest": null, "kinetic_energy_and_motion": "S 100%"}, {"frequency_cm-1": 380, "symmetry": "B2g", "area_percent_of_strongest": null, "kinetic_energy_and_motion": "S 100%"}, {"frequency_cm-1": 383, "symmetry": "B1g", "area_percent_of_strongest": null, "kinetic_energy_and_motion": "S 100%"}, {"frequency_cm-1": 453, "symmetry": "B3g", "area_percent_of_strongest": null, "kinetic_energy_and_motion": "S 100%; stretches S–S"}, {"frequency_cm-1": 456, "symmetry": "Ag", "area_percent_of_strongest": null, "kinetic_energy_and_motion": "S 100%; stretches S–S"}, {"frequency_cm-1": 476, "symmetry": "B2g", "area_percent_of_strongest": null, "kinetic_energy_and_motion": "S 100%; stretches S–S"}, {"frequency_cm-1": 476, "symmetry": "B1g", "area_percent_of_strongest": null, "kinetic_energy_and_motion": "S 100%; stretches S–S"}], "optical_modes_by_where_symmetry_allows_them": {"Raman": "3Ag + 3B1g + 3B2g + 3B3g", "infrared": "5B1u + 5B2u + 5B3u", "neither Raman nor infrared": "6Au"}, "mean_electronic_permittivity": null}, "ground_state": {"method": "r²SCAN+rVV10", "program": "dft", "energy_above_hull_meV_per_atom": 0, "magnetic_order": "none"}, "notes_on_the_results": {"notes": ["In r²SCAN+rVV10 the crystal has almost no gap, so any laser would be in resonance. So the lines' areas, the permittivity and any longitudinal frequency are unsettled, and nothing that rests on them counts as a value.", "By the unsettled areas, the line of largest area, at 456 cm⁻¹ and of symmetry Ag, has an efficiency of 23800 × 10⁻⁹ per cm and steradian, and 52% of the area of all the lines. Together, they have 45494 in the same unit.", "With a least direct gap of only 0.98 eV in r²SCAN+rVV10, the Raman strengths are rough, and in our test a gap of 1.2 eV gave ZnO the wrong strongest line. They grow fast as a gap narrows, so any error in the gap shows in them, and a laser of 2.33 eV that is near the real gap, or above it, gives other strengths, by resonance.", "A separate calculation of its harmonic spectrum, by frozen waves, found no imaginary mode at its own wavevectors.", "The remaining notes are on the crystal's structure and ground state.", "Learned potentials relaxed some other structures of this formula and put them higher, and DFT didn't calculate them, so one may still be lower.", "In r²SCAN+rVV10, a gap as narrow as this crystal's is often half the real one, or less."]}, "run_times": {"this_property": ["r²SCAN+rVV10 finite-difference Γ-point phonons with their ground state (12 atoms, 392 k-points): 4.7 min on 16 vCPUs (AMD EPYC).", "r²SCAN DFPT Raman tensors and χ⁽²⁾ with their ground state (12 atoms, 60 k-points, 180-point k-mesh for the density and further k-points of its own for the field's response): 4.7 min on 16 vCPUs (AMD EPYC).", "Together these used 2.5 vCPU-hours."]}}